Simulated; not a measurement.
{"formula": "Rb2CaVCl6", "space_group": "Fm-3m", "property": "effective masses", "method": {"name": "r²SCAN+U+rVV10 without spin–orbit coupling or phonons, as the bare bands' conductivity masses, averaged over each edge's carriers at 300 K", "program": "The DFT code and BoltzTraP2 26.3.1"}, "notes": ["The distance to the next band is the least at one k-point, among the states within 0.1 eV of the edge.", "The masses are averaged over magnetic domains.", "The moments are held in their order, which a real crystal may have lost at 300 K. Another order, even of nearly the same energy, can halve or double a heavy mass.", "These masses can depend strongly on the U, and with the same U two codes differed by a quarter in one of our tests. Real carriers in such a crystal may hop as small polarons, which are left out.", "The remaining notes are on the crystal's structure and ground state.", "In our tests on five chlorides and bromides, the gap in r²SCAN with a U was up to 1.5 eV too narrow.", "r²SCAN+U+rVV10 can choose the wrong magnetic order, or give one to a crystal that really has none."], "caution": "Some of these results are doubtful; see the notes after them.", "structure": {"cell": {"a": 10.278}, "sites": [["Rb", "8c", 0.25, 0.25, 0.25], ["Ca", "4a", 0, 0, 0], ["V", "4b", 0.5, 0.5, 0.5], ["Cl", "24e", 0.259, 0, 0]], "relaxed_in": "r²SCAN+U+rVV10 (U = 1 eV on V)", "starting_structure": "a calculated one from the Alexandria database"}, "values": {"electron_mass_mₑ": 2.2, "electron_density_of_states_mass_mₑ": 3.9, "effective_density_of_conduction_states_at_300_K_per_cm3": 2e+20, "distance_to_the_next_conduction_band_of_its_spin_eV": 0.01, "hole_mass_mₑ": 5.2, "hole_density_of_states_mass_mₑ": 5.6, "effective_density_of_valence_states_at_300_K_per_cm3": 3.3e+20, "distance_to_the_next_valence_band_of_its_spin_eV": 0.03}, "ground_state": {"method": "r²SCAN+U+rVV10", "program": "dft", "energy_above_hull_meV_per_atom": 20, "magnetic_order": "antiferromagnetic"}, "notes_on_the_results": {"notes": ["The magnetic cell is twice as large as the crystal's primitive cell. That folds the bands, so the next band can be the same one, brought from another wavevector."], "on_the_method": {"known_error": "We have no test on magnets or on bands as narrow as its holes', whose masses depend strongly on the functional and the U, and whose real carriers often hop as small polarons."}}, "run_times": {"this_property": ["r²SCAN+U+rVV10 single point with band energies, 6 runs (20 atoms, 108 k-points, spin-polarised): from 15 s (bands at 1 k-point) to 1.9 min (bands at 320 k-points) on 16 vCPUs, summing to 5.2 min.", "BoltzTraP2, band interpolation and Boltzmann transport (20 atoms, 10 bands, 332 irreducible k-points): 4 s on 4 vCPUs (Intel Xeon).", "Together these used 83 vCPU-minutes."]}}